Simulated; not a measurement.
{"formula": "RbAgSrCl4", "space_group": "P2_1/m", "property": "spin–orbit splittings at the band edges", "method": {"name": "r²SCAN with spin–orbit coupling", "program": "dft", "known_error": "In our tests on 11 semiconductors with no atom heavier than tellurium, r²SCAN's split-off energies were typically 5% under the measured ones (in Carrier and Wei, arXiv:cond-mat/0403409), while its gaps are usually too narrow, and its spin splittings have had only one test against measurement (Sakano et al., arXiv:1205.3005)."}, "notes": ["The bands, and so the gap, were made self-consistent with spin–orbit coupling, with no atom moved.", "The crystal has an inversion, which with time reversal keeps every level twofold, so no band's spins are split.", "Coordinates of k are in the reciprocal axes of the conventional cell.", "The remaining notes are on the crystal's structure and ground state.", "r²SCAN+rVV10 puts Cu's and Ag's filled d levels too high, so such a compound's gap is typically 1 to 2 eV too narrow, and can close."], "values": {"r²SCAN_gap_without_the_coupling_eV": 3.79, "r²SCAN_gap_with_the_coupling_eV": 3.77, "valence_top_at": "near k = (0.42, 0, −0.67)", "conduction_bottom_at": "Γ", "valence_spin_splitting_meV": 0, "valence_spin_splitting_coefficient_α_eV_Å": 0, "conduction_spin_splitting_meV": 0, "conduction_spin_splitting_coefficient_α_eV_Å": 0}, "structure": {"cell": {"a": 6.993, "b": 6.843, "c": 8.923, "beta": 109.58}, "sites": [["Rb", "2e", 0.2691, 0.25, 0.4471], ["Ag", "2e", 0.7406, 0.25, 0.807], ["Sr", "2e", 0.2692, 0.25, 0.9433], ["Cl", "2e", 0.9449, 0.25, 0.6301], ["Cl", "2e", 0.9652, 0.25, 0.0985], ["Cl", "4f", 0.4705, 0.5126, 0.7839]], "relaxed_in": "r²SCAN+rVV10", "starting_structure": "a calculated one from the Alexandria database"}, "ground_state": {"method": "r²SCAN+rVV10", "program": "dft", "energy_above_hull_meV_per_atom": 73, "magnetic_order": "none"}, "notes_on_the_results": {"notes": ["Without the coupling, neither edge is a threefold level that lies clear of the other bands, so no split-off energy is given."]}, "run_times": {"this_property": ["r²SCAN single point, 2 runs (14 atoms): 12 s (24 k-points) and 30 s (96 k-points) on 4 vCPUs (Intel Xeon).", "r²SCAN single point with band energies (14 atoms, 24 k-points, bands at 76 k-points): 10 s on 16 vCPUs (AMD EPYC).", "r²SCAN single point with band energies (14 atoms, 24 k-points, bands at 22 k-points): 35 s on 4 vCPUs (Intel Xeon).", "r²SCAN+SOC single point with band energies (14 atoms, 24 k-points, with a search for the band edges over many further k-points): 22 s on 16 vCPUs (Intel Xeon).", "Together these used 14 vCPU-minutes."]}}